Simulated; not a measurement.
{"formula": "LuNb6Cl18", "space_group": "R-3", "property": "dielectric response", "method": {"name": "PBEsol perturbation theory, at 0 K", "program": "dft", "known_error": "In our tests of PBEsol on magnetic insulators, nearly all with a U, the electronic permittivity was typically 17% above the measured one (17 crystals, whose mean errors ran from 5 to 40%), and the static one typically 15% off, mostly too high, and at worst by about 43% (19, many measured at room temperature)."}, "notes": ["The remaining notes are on the crystal's structure and ground state.", "r²SCAN+rVV10 can choose the wrong magnetic order, or give one to a crystal that really has none."], "caution": "The crystal's structure or ground state is in some doubt; see the notes after the results.", "values": {"static_permittivity": null, "electronic_permittivity": null, "ionic_permittivity": null, "refractive_index": null, "principal_refractive_indices": null, "birefringence": null, "reflectance_below_the_gap": null, "electronic_polarisability_Å3_per_formula_unit": null, "static_permittivity_tensor": null, "electronic_permittivity_tensor": null, "born_charges_e": null, "infrared_active_frequencies_cm-1": null, "permittivity_that_each_adds": null, "other_optical_frequencies_cm-1": null, "highest_polar_longitudinal_frequency_cm-1": null}, "structure": {"cell": {"a": 9.215, "c": 25.175}, "sites": [["Lu", "3a", 0, 0, 0], ["Nb", "18f", 0.0421, 0.202, 0.5479], ["Cl", "18f", 0.0338, 0.2452, 0.9411], ["Cl", "18f", 0.0484, 0.2341, 0.3892], ["Cl", "18f", 0.0533, 0.2462, 0.1674]], "relaxed_in": "r²SCAN+rVV10", "starting_structure": "a calculated one from the Materials Project"}, "ground_state": {"method": "r²SCAN+rVV10", "program": "dft", "energy_above_hull_meV_per_atom": 0, "magnetic_order": "ferromagnetic", "kind_of_order_is_decided_in_this_method": false}, "notes_on_the_results": {"notes": ["No permittivity is given. In r²SCAN+rVV10 the gap is under 0.3 eV, so the crystal was relaxed again in PBEsol. These results are for that crystal, and the structure that is given is the one from which it began. The new cell is 1.9% larger, and its gap on the k-mesh is 0.06 eV. In PBEsol the crystal has no gap, so it screens a steady field completely.", "The remaining notes are on the crystal's structure and ground state.", "In r²SCAN+rVV10, a gap as narrow as this crystal's is often half the real one, or less."]}, "run_times": {"this_property": ["PBEsol single point (25 atoms, 16 k-points, spin-polarised): 12 s on 4 vCPUs (Intel Xeon).", "PBEsol single point (25 atoms, 162 k-points, spin-polarised): 47 s on 16 vCPUs (Intel Xeon).", "PBEsol relaxation, 2 runs (25 atoms, spin-polarised): 26 s (50 k-points, 6 steps) and 26 s (4×4×4 k-mesh, 2 steps) on 16 vCPUs (Intel Xeon).", "PBEsol single point with band energies, 2 runs (25 atoms, 162 k-points, spin-polarised): 55 s (bands at 22 k-points) and 65 s (bands at 81 k-points) on 16 vCPUs (Intel Xeon).", "Together these used 59 vCPU-minutes."]}}